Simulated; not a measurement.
{"formula": "ScPd4Ag3", "space_group": "I4/mmm", "property": "Bader charges", "method": {"name": "r²SCAN, with Bader's analysis of the density", "program": "our DFT code", "known_error": "In our tests on over 100 crystals, our DFT code's and VASP's mean charges of an element differed by 0.01 e in the median, and by about 0.3 e at most, in perchlorates, where our DFT code's match a calculation with all the electrons."}, "notes": ["Sites are numbered by element in the order of the structure's list, and are given only where an element's atoms differ by 0.05 e or more.", "A Bader charge is not an oxidation state: in a salt it's usually smaller, and in an alloy it also counts how the atoms share the space.", "Our own script averages the atoms' charges, and gives any maximum of the density on a bond between two like atoms of a non-metal or metalloid to those atoms.", "Electrons between the atoms, as in an electride, count as an atom's unless the density has a maximum there."], "values": {"mean_charges_e": {"Sc": 1.66, "Pd": -0.41, "Ag": -0.01}, "charges_of_unlike_sites_e": {"Ag1": -0.2, "Ag2": 0.08}, "mean_basin_volumes_Å3": {"Sc": 10.0, "Pd": 17.7, "Ag": 16.3}}, "structure": {"cell": {"a": 4.167, "c": 14.94}, "sites": [["Sc", "2a", 0, 0, 0], ["Pd", "8g", 0, 0.5, 0.1222], ["Ag", "2b", 0, 0, 0.5], ["Ag", "4e", 0, 0, 0.2514]], "relaxed_in": "r²SCAN", "starting_structure": "a calculated one from the Alexandria database"}, "ground_state": {"method": "r²SCAN", "program": "our DFT code", "energy_above_hull_meV_per_atom": 62, "magnetic_order": "none"}, "run_times": {"this_property": ["Our DFT code, r²SCAN single point with Bader charges (8 atoms, 800 k-points): 25 s on 4 vCPUs (AMD EPYC)."]}}